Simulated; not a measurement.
{"series": "on several surfaces: first TiCl₄ binds at X–H and loses Cl as HCl; and in this step H₂O replaces the grafted group's Cl with OH, releasing HCl", "what_changes": "the surface", "about": "These values are gathered from the members' own records, and the series may have further members that aren't given here. A pair of members is compared in the methods that have both. The methods disagree on it if two put it in opposite orders, each by more than any stated margin, and it's otherwise too close to tell if one is within that margin. Signs are counted likewise. A percentage is null where the mean size is within the margin. Agreement between methods doesn't show that they're right.", "quantities": [{"quantity": "the barrier from the lowest earlier minimum on the surface to the saddle, in eV", "methods_and_checks": ["Plane-wave PAW DFT on slabs in the DFT code, with no zero-point terms. A learned potential proposed the structures, r²SCAN+rVV10 converged them, and any other method is a single point on those. This sort of step missed our check against measurements. Against 4 measured apparent activation energies, of silanes with silica's OH and of water with Al–CH₃, with zero-point terms added, r²SCAN+rVV10 was off by 0.27 eV on average (31% of their mean size), and too low in 2. On the same structures the error was 0.26 eV (30%) in HSE06-D3(BJ), 0.28 eV (33%) in rev-vdW-DF2, 0.48 eV (56%) in RPBE. Of 5 differences over 0.3 eV between those cases, r²SCAN+rVV10 had the right sign in 3, and was off by 0.45 eV (55%) on average. One reference was measured in supercritical CO₂, and one is our slope through two measured rates. No barrier of a metal precursor, or on a nitride, was checked. As a rough test of energies, one molecule's ligand exchanges in r²SCAN+rVV10 released this share of a whole cycle's measured heat, which includes the film's condensation: 72% for Al₂O₃. RPBE has no dispersion term, so can put a state that dispersion binds, as it does a large adsorbed molecule, far too high. The methods' agreement is therefore also counted without it."], "members": [{"member": "amorphous InGaZnO₄ with 6.9 OH per nm²", "note": "It lies at whichever site of one amorphous patch its own search chose, so a difference from another member can be that of their sites.", "r²SCAN+rVV10": 0.67, "HSE06-D3(BJ)": 0.61, "rev-vdW-DF2": 0.56, "RPBE": 0.54, "ωB97M-V": 0.69}, {"member": "hydroxylated anatase TiO₂(001), with 4.7 terminal OH per nm²", "note": "Its own record lists a doubt. It counts from the gas bound at another site.", "r²SCAN+rVV10": 0.94, "HSE06-D3(BJ)": 0.91, "rev-vdW-DF2": 0.8, "RPBE": 0.46, "ωB97M-V": 0.99}, {"member": "hydroxylated hexagonal La₂O₃(0001), with 10.0 OH per nm²", "note": "Its own record lists a doubt. It counts from the gas bound at another site.", "r²SCAN+rVV10": 0.97, "HSE06-D3(BJ)": 1.03, "rev-vdW-DF2": 0.95, "RPBE": 0.89, "ωB97M-V": 0.9}], "agreement": {"margin": 0.03, "all methods but RPBE": {"on_each_member's_sign": {"agree": 3, "disagree": 0}, "on_each_pair's_order": {"agree": 2, "disagree": 1}}, "all methods": {"on_each_member's_sign": {"agree": 3, "disagree": 0}, "on_each_pair's_order": {"agree": 1, "disagree": 2}}, "HSE06-D3(BJ) against r²SCAN+rVV10": {"on_each_member's_sign": {"agree": 3, "disagree": 0}, "on_each_pair's_order": {"agree": 2, "disagree": 0, "too_close_to_tell": 1}, "mean_difference": -0.01, "mean_absolute_difference_as_percent_of_the_mean_size": 5.8, "mean_absolute_difference_in_changes_between_members_as_percent_of_their_mean_size": 40.0}, "rev-vdW-DF2 against r²SCAN+rVV10": {"on_each_member's_sign": {"agree": 3, "disagree": 0}, "on_each_pair's_order": {"agree": 2, "disagree": 0, "too_close_to_tell": 1}, "mean_difference": -0.09, "mean_absolute_difference_as_percent_of_the_mean_size": 10.5, "mean_absolute_difference_in_changes_between_members_as_percent_of_their_mean_size": 40.0}, "ωB97M-V against r²SCAN+rVV10": {"on_each_member's_sign": {"agree": 3, "disagree": 0}, "on_each_pair's_order": {"agree": 2, "disagree": 0, "too_close_to_tell": 1}, "mean_difference": 0.0, "mean_absolute_difference_as_percent_of_the_mean_size": 5.4, "mean_absolute_difference_in_changes_between_members_as_percent_of_their_mean_size": 40.0}, "RPBE against r²SCAN+rVV10": {"on_each_member's_sign": {"agree": 3, "disagree": 0}, "on_each_pair's_order": {"agree": 1, "disagree": 1, "too_close_to_tell": 1}, "mean_difference": -0.23, "mean_absolute_difference_as_percent_of_the_mean_size": 26.7, "mean_absolute_difference_in_changes_between_members_as_percent_of_their_mean_size": 133.3}}}, {"quantity": "the largest rise on the whole way from the reactants to the products, any desorption included, in eV", "methods_and_checks": ["Plane-wave PAW DFT on slabs in the DFT code, with no zero-point terms. A learned potential proposed the structures, r²SCAN+rVV10 converged them, and any other method is a single point on those. This sort of step missed our check against measurements. Against 4 measured apparent activation energies, of silanes with silica's OH and of water with Al–CH₃, with zero-point terms added, r²SCAN+rVV10 was off by 0.27 eV on average (31% of their mean size), and too low in 2. On the same structures the error was 0.26 eV (30%) in HSE06-D3(BJ), 0.28 eV (33%) in rev-vdW-DF2, 0.48 eV (56%) in RPBE. Of 5 differences over 0.3 eV between those cases, r²SCAN+rVV10 had the right sign in 3, and was off by 0.45 eV (55%) on average. One reference was measured in supercritical CO₂, and one is our slope through two measured rates. No barrier of a metal precursor, or on a nitride, was checked. As a rough test of energies, one molecule's ligand exchanges in r²SCAN+rVV10 released this share of a whole cycle's measured heat, which includes the film's condensation: 72% for Al₂O₃. RPBE has no dispersion term, so can put a state that dispersion binds, as it does a large adsorbed molecule, far too high. The methods' agreement is therefore also counted without it."], "members": [{"member": "amorphous InGaZnO₄ with 6.9 OH per nm²", "note": "It lies at whichever site of one amorphous patch its own search chose, so a difference from another member can be that of their sites.", "r²SCAN+rVV10": 0.89, "HSE06-D3(BJ)": 0.78, "rev-vdW-DF2": 0.74, "RPBE": 0.55, "ωB97M-V": 0.79}, {"member": "hydroxylated anatase TiO₂(001), with 4.7 terminal OH per nm²", "note": "Its own record lists a doubt. It counts from the gas bound at another site.", "r²SCAN+rVV10": 0.94, "HSE06-D3(BJ)": 0.91, "rev-vdW-DF2": 0.8, "RPBE": 0.46, "ωB97M-V": 0.99}, {"member": "hydroxylated hexagonal La₂O₃(0001), with 10.0 OH per nm²", "note": "Its own record lists a doubt. It counts from the gas bound at another site.", "r²SCAN+rVV10": 1.51, "HSE06-D3(BJ)": 1.59, "rev-vdW-DF2": 1.39, "RPBE": 0.89, "ωB97M-V": 1.42}], "agreement": {"margin": 0.03, "all methods but RPBE": {"on_each_member's_sign": {"agree": 3, "disagree": 0}, "on_each_pair's_order": {"agree": 3, "disagree": 0}}, "all methods": {"on_each_member's_sign": {"agree": 3, "disagree": 0}, "on_each_pair's_order": {"agree": 2, "disagree": 1}}, "HSE06-D3(BJ) against r²SCAN+rVV10": {"on_each_member's_sign": {"agree": 3, "disagree": 0}, "on_each_pair's_order": {"agree": 3, "disagree": 0}, "mean_difference": -0.02, "mean_absolute_difference_as_percent_of_the_mean_size": 6.6, "mean_absolute_difference_in_changes_between_members_as_percent_of_their_mean_size": 30.6}, "rev-vdW-DF2 against r²SCAN+rVV10": {"on_each_member's_sign": {"agree": 3, "disagree": 0}, "on_each_pair's_order": {"agree": 3, "disagree": 0}, "mean_difference": -0.137, "mean_absolute_difference_as_percent_of_the_mean_size": 12.3, "mean_absolute_difference_in_changes_between_members_as_percent_of_their_mean_size": 4.8}, "ωB97M-V against r²SCAN+rVV10": {"on_each_member's_sign": {"agree": 3, "disagree": 0}, "on_each_pair's_order": {"agree": 3, "disagree": 0}, "mean_difference": -0.0467, "mean_absolute_difference_as_percent_of_the_mean_size": 7.2, "mean_absolute_difference_in_changes_between_members_as_percent_of_their_mean_size": 24.2}, "RPBE against r²SCAN+rVV10": {"on_each_member's_sign": {"agree": 3, "disagree": 0}, "on_each_pair's_order": {"agree": 2, "disagree": 1}, "mean_difference": -0.48, "mean_absolute_difference_as_percent_of_the_mean_size": 43.1, "mean_absolute_difference_in_changes_between_members_as_percent_of_their_mean_size": 45.2}}}, {"quantity": "the saddle's energy from the gas, in eV", "methods_and_checks": ["Plane-wave PAW DFT on slabs in the DFT code, with no zero-point terms. A learned potential proposed the structures, r²SCAN+rVV10 converged them, and any other method is a single point on those. This sort of step missed our check against measurements. Against 4 measured apparent activation energies, of silanes with silica's OH and of water with Al–CH₃, with zero-point terms added, r²SCAN+rVV10 was off by 0.27 eV on average (31% of their mean size), and too low in 2. On the same structures the error was 0.26 eV (30%) in HSE06-D3(BJ), 0.28 eV (33%) in rev-vdW-DF2, 0.48 eV (56%) in RPBE. Of 5 differences over 0.3 eV between those cases, r²SCAN+rVV10 had the right sign in 3, and was off by 0.45 eV (55%) on average. One reference was measured in supercritical CO₂, and one is our slope through two measured rates. No barrier of a metal precursor, or on a nitride, was checked. As a rough test of energies, one molecule's ligand exchanges in r²SCAN+rVV10 released this share of a whole cycle's measured heat, which includes the film's condensation: 72% for Al₂O₃. RPBE has no dispersion term, so can put a state that dispersion binds, as it does a large adsorbed molecule, far too high. The methods' agreement is therefore also counted without it."], "members": [{"member": "amorphous InGaZnO₄ with 6.9 OH per nm²", "note": "It lies at whichever site of one amorphous patch its own search chose, so a difference from another member can be that of their sites.", "r²SCAN+rVV10": -0.22, "HSE06-D3(BJ)": -0.09, "rev-vdW-DF2": -0.14, "RPBE": 0.55, "ωB97M-V": -0.12}, {"member": "hydroxylated anatase TiO₂(001), with 4.7 terminal OH per nm²", "note": "Its own record lists a doubt.", "r²SCAN+rVV10": -0.07, "HSE06-D3(BJ)": -0.02, "rev-vdW-DF2": -0.03, "RPBE": 0.17, "ωB97M-V": 0.0}, {"member": "hydroxylated hexagonal La₂O₃(0001), with 10.0 OH per nm²", "note": "Its own record lists a doubt.", "r²SCAN+rVV10": -0.02, "HSE06-D3(BJ)": 0.06, "rev-vdW-DF2": 0.05, "RPBE": 0.46, "ωB97M-V": -0.01}], "agreement": {"margin": 0.03, "all methods but RPBE": {"on_each_member's_sign": {"agree": 1, "disagree": 0, "too_close_to_tell": 2}, "on_each_pair's_order": {"agree": 2, "disagree": 0, "too_close_to_tell": 1}}, "all methods": {"on_each_member's_sign": {"agree": 0, "disagree": 2, "too_close_to_tell": 1}, "on_each_pair's_order": {"agree": 0, "disagree": 2, "too_close_to_tell": 1}}, "HSE06-D3(BJ) against r²SCAN+rVV10": {"on_each_member's_sign": {"agree": 1, "disagree": 0, "too_close_to_tell": 2}, "on_each_pair's_order": {"agree": 3, "disagree": 0}, "mean_difference": 0.0867, "mean_absolute_difference_as_percent_of_the_mean_size": 83.9, "mean_absolute_difference_in_changes_between_members_as_percent_of_their_mean_size": 40.0}, "rev-vdW-DF2 against r²SCAN+rVV10": {"on_each_member's_sign": {"agree": 1, "disagree": 0, "too_close_to_tell": 2}, "on_each_pair's_order": {"agree": 3, "disagree": 0}, "mean_difference": 0.0633, "mean_absolute_difference_as_percent_of_the_mean_size": 61.3, "mean_absolute_difference_in_changes_between_members_as_percent_of_their_mean_size": 20.0}, "ωB97M-V against r²SCAN+rVV10": {"on_each_member's_sign": {"agree": 1, "disagree": 0, "too_close_to_tell": 2}, "on_each_pair's_order": {"agree": 2, "disagree": 0, "too_close_to_tell": 1}, "mean_difference": 0.06, "mean_absolute_difference_as_percent_of_the_mean_size": 58.1, "mean_absolute_difference_in_changes_between_members_as_percent_of_their_mean_size": 45.0}, "RPBE against r²SCAN+rVV10": {"on_each_member's_sign": {"agree": 0, "disagree": 2, "too_close_to_tell": 1}, "on_each_pair's_order": {"agree": 1, "disagree": 2}, "mean_difference": 0.497, "mean_absolute_difference_as_percent_of_the_mean_size": 480.6, "mean_absolute_difference_in_changes_between_members_as_percent_of_their_mean_size": 265.0}}}, {"quantity": "the adsorption energy, in eV", "methods_and_checks": ["Plane-wave PAW DFT on slabs in the DFT code, with no zero-point terms. A learned potential proposed the structures, r²SCAN+rVV10 converged them, and any other method is a single point on those. This sort of step missed our check against measurements. Against 4 measured apparent activation energies, of silanes with silica's OH and of water with Al–CH₃, with zero-point terms added, r²SCAN+rVV10 was off by 0.27 eV on average (31% of their mean size), and too low in 2. On the same structures the error was 0.26 eV (30%) in HSE06-D3(BJ), 0.28 eV (33%) in rev-vdW-DF2, 0.48 eV (56%) in RPBE. Of 5 differences over 0.3 eV between those cases, r²SCAN+rVV10 had the right sign in 3, and was off by 0.45 eV (55%) on average. One reference was measured in supercritical CO₂, and one is our slope through two measured rates. No barrier of a metal precursor, or on a nitride, was checked. As a rough test of energies, one molecule's ligand exchanges in r²SCAN+rVV10 released this share of a whole cycle's measured heat, which includes the film's condensation: 72% for Al₂O₃. RPBE has no dispersion term, so can put a state that dispersion binds, as it does a large adsorbed molecule, far too high. The methods' agreement is therefore also counted without it."], "members": [{"member": "amorphous InGaZnO₄ with 6.9 OH per nm²", "note": "It lies at whichever site of one amorphous patch its own search chose, so a difference from another member can be that of their sites.", "r²SCAN+rVV10": -0.89, "HSE06-D3(BJ)": -0.71, "rev-vdW-DF2": -0.7, "RPBE": 0.01, "ωB97M-V": -0.82}, {"member": "hydroxylated anatase TiO₂(001), with 4.7 terminal OH per nm²", "note": "Its own record lists a doubt.", "r²SCAN+rVV10": -1.01, "HSE06-D3(BJ)": -0.93, "rev-vdW-DF2": -0.84, "RPBE": -0.3, "ωB97M-V": -0.99}, {"member": "hydroxylated hexagonal La₂O₃(0001), with 10.0 OH per nm²", "note": "Its own record lists a doubt. In its adsorbed state a bond of the surface's own has already changed.", "r²SCAN+rVV10": -0.99, "HSE06-D3(BJ)": -0.97, "rev-vdW-DF2": -0.9, "RPBE": -0.43, "ωB97M-V": -0.91}], "agreement": {"margin": 0.03, "all methods but RPBE": {"on_each_member's_sign": {"agree": 3, "disagree": 0}, "on_each_pair's_order": {"agree": 2, "disagree": 1}}, "all methods": {"on_each_member's_sign": {"agree": 2, "disagree": 0, "too_close_to_tell": 1}, "on_each_pair's_order": {"agree": 2, "disagree": 1}}, "HSE06-D3(BJ) against r²SCAN+rVV10": {"on_each_member's_sign": {"agree": 3, "disagree": 0}, "on_each_pair's_order": {"agree": 2, "disagree": 0, "too_close_to_tell": 1}, "mean_difference": 0.0933, "mean_absolute_difference_as_percent_of_the_mean_size": 9.7, "mean_absolute_difference_in_changes_between_members_as_percent_of_their_mean_size": 133.3}, "rev-vdW-DF2 against r²SCAN+rVV10": {"on_each_member's_sign": {"agree": 3, "disagree": 0}, "on_each_pair's_order": {"agree": 2, "disagree": 0, "too_close_to_tell": 1}, "mean_difference": 0.15, "mean_absolute_difference_as_percent_of_the_mean_size": 15.6, "mean_absolute_difference_in_changes_between_members_as_percent_of_their_mean_size": 83.3}, "ωB97M-V against r²SCAN+rVV10": {"on_each_member's_sign": {"agree": 3, "disagree": 0}, "on_each_pair's_order": {"agree": 2, "disagree": 0, "too_close_to_tell": 1}, "mean_difference": 0.0567, "mean_absolute_difference_as_percent_of_the_mean_size": 5.9, "mean_absolute_difference_in_changes_between_members_as_percent_of_their_mean_size": 50.0}, "RPBE against r²SCAN+rVV10": {"on_each_member's_sign": {"agree": 2, "disagree": 0, "too_close_to_tell": 1}, "on_each_pair's_order": {"agree": 2, "disagree": 0, "too_close_to_tell": 1}, "mean_difference": 0.723, "mean_absolute_difference_as_percent_of_the_mean_size": 75.1, "mean_absolute_difference_in_changes_between_members_as_percent_of_their_mean_size": 283.3}}}, {"quantity": "the reaction energy, in eV", "methods_and_checks": ["Plane-wave PAW DFT on slabs in the DFT code, with no zero-point terms. A learned potential proposed the structures, r²SCAN+rVV10 converged them, and any other method is a single point on those. This sort of step missed our check against measurements. Against 4 measured apparent activation energies, of silanes with silica's OH and of water with Al–CH₃, with zero-point terms added, r²SCAN+rVV10 was off by 0.27 eV on average (31% of their mean size), and too low in 2. On the same structures the error was 0.26 eV (30%) in HSE06-D3(BJ), 0.28 eV (33%) in rev-vdW-DF2, 0.48 eV (56%) in RPBE. Of 5 differences over 0.3 eV between those cases, r²SCAN+rVV10 had the right sign in 3, and was off by 0.45 eV (55%) on average. One reference was measured in supercritical CO₂, and one is our slope through two measured rates. No barrier of a metal precursor, or on a nitride, was checked. As a rough test of energies, one molecule's ligand exchanges in r²SCAN+rVV10 released this share of a whole cycle's measured heat, which includes the film's condensation: 72% for Al₂O₃. RPBE has no dispersion term, so can put a state that dispersion binds, as it does a large adsorbed molecule, far too high. The methods' agreement is therefore also counted without it."], "members": [{"member": "amorphous InGaZnO₄ with 6.9 OH per nm²", "note": "It lies at whichever site of one amorphous patch its own search chose, so a difference from another member can be that of their sites.", "r²SCAN+rVV10": 0.0, "HSE06-D3(BJ)": 0.08, "rev-vdW-DF2": 0.04, "RPBE": 0.07, "ωB97M-V": -0.03}, {"member": "hydroxylated anatase TiO₂(001), with 4.7 terminal OH per nm²", "note": "Its own record lists a doubt.", "r²SCAN+rVV10": -0.34, "HSE06-D3(BJ)": -0.33, "rev-vdW-DF2": -0.34, "RPBE": -0.34, "ωB97M-V": -0.43}, {"member": "hydroxylated hexagonal La₂O₃(0001), with 10.0 OH per nm²", "note": "Its own record lists a doubt.", "r²SCAN+rVV10": 0.52, "HSE06-D3(BJ)": 0.63, "rev-vdW-DF2": 0.49, "RPBE": 0.46, "ωB97M-V": 0.51}], "agreement": {"margin": 0.03, "all methods but RPBE": {"on_each_member's_sign": {"agree": 2, "disagree": 0, "too_close_to_tell": 1}, "on_each_pair's_order": {"agree": 3, "disagree": 0}}, "all methods": {"on_each_member's_sign": {"agree": 2, "disagree": 0, "too_close_to_tell": 1}, "on_each_pair's_order": {"agree": 3, "disagree": 0}}, "HSE06-D3(BJ) against r²SCAN+rVV10": {"on_each_member's_sign": {"agree": 2, "disagree": 0, "too_close_to_tell": 1}, "on_each_pair's_order": {"agree": 3, "disagree": 0}, "mean_difference": 0.0667, "mean_absolute_difference_as_percent_of_the_mean_size": 23.3, "mean_absolute_difference_in_changes_between_members_as_percent_of_their_mean_size": 11.6}, "rev-vdW-DF2 against r²SCAN+rVV10": {"on_each_member's_sign": {"agree": 2, "disagree": 0, "too_close_to_tell": 1}, "on_each_pair's_order": {"agree": 3, "disagree": 0}, "mean_difference": 0.00333, "mean_absolute_difference_as_percent_of_the_mean_size": 8.1, "mean_absolute_difference_in_changes_between_members_as_percent_of_their_mean_size": 8.1}, "ωB97M-V against r²SCAN+rVV10": {"on_each_member's_sign": {"agree": 2, "disagree": 0, "too_close_to_tell": 1}, "on_each_pair's_order": {"agree": 3, "disagree": 0}, "mean_difference": -0.0433, "mean_absolute_difference_as_percent_of_the_mean_size": 15.1, "mean_absolute_difference_in_changes_between_members_as_percent_of_their_mean_size": 9.3}, "RPBE against r²SCAN+rVV10": {"on_each_member's_sign": {"agree": 2, "disagree": 0, "too_close_to_tell": 1}, "on_each_pair's_order": {"agree": 3, "disagree": 0}, "mean_difference": 0.00333, "mean_absolute_difference_as_percent_of_the_mean_size": 15.1, "mean_absolute_difference_in_changes_between_members_as_percent_of_their_mean_size": 15.1}}}]}